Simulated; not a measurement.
{"material": "amorphous SiO₂/largely crystalline HfO₂ with an oxide layer of 50% Bi and 50% Ca", "family": "dipole layers between amorphous silica and largely crystalline hafnia", "design": {"dopant": "Ca", "codopant": "Bi", "share": 50}, "added_cations_1e14_per_cm2": {"Bi": 3.63, "Ca": 3.63}, "method": "Learned potentials made this structure. NEP89 quenched the two films, and PET-MAD relaxed them, and then, with every mass set to 25 u, melted the middle of the stack at 5000 K, held it at 3200 K for 4.5 ps, cooled it to 1400 K in 9 ps and then to 100 K, and relaxed it. r²SCAN at 500 eV (PAW, Γ point, dipole correction) then relaxed it for up to 12 steps, towards 0.12 eV/Å. Atoms tagged 0 stayed where the potentials put them, and those tagged 2 moved as one body. The undoped stacks' and crystalline oxides' values were calculated beforehand in the DFT code, with the same PAW files. A threshold shift is the vacuum step of a blank, which is the same stack with a layer of HfO₂, less this stack's.", "check_against_measurements": "This method missed its check: for six elements, differences between mean shifts were 0.32 V off, where 0.25 was allowed and predicting no change gives 0.44. That supports a large change's direction, and not its size. The other quantities are unchecked. No measured shift was compared for Bi. No measured shift was compared for Ca.", "limits": "There is no silicon channel, gate metal or fixed charge, and the layer was put at the interface by hand. The potentials have no explicit long-range electrostatics. PET-MAD's energies favour large dipoles more than r²SCAN's do, so it probably exaggerates differences between layers. The slab's free faces can set its gap. The melt's height is fixed by an assumed volume for each oxide, which the added thickness mostly repeats.", "note": "This is one small glass. Its step scatters from glass to glass by 0.6 to 1.2 V, depending on the layer, so only the mean of many is a prediction. A state's shares are as the DFT code divides it among the atoms, and another division would give other shares.", "zero_of_the_shifts": "The blank only adds HfO₂ to HfO₂, which should shift nothing, yet its vacuum step lies 0.26 ± 0.05 V from that of the stack with no layer, for an unknown cause. So the zero of these shifts is unsure by about that much, and those from the blank were mostly more negative than the measured ones.", "threshold_shift_of_all_cells_V": {"mean": -0.897, "standard_error": 0.081, "cells": 127, "mean_from_the_stack_with_no_layer": -0.626}, "r2SCAN": {"vacuum_step_hafnia_less_silica_eV": -0.599, "slab_gap_eV": 3.779, "highest_filled_state_shares": {"O": 0.84, "Si": 0.01, "Hf": 0.02, "Bi": 0.12, "Ca": 0.01}, "lowest_empty_state_shares": {"O": 0.45, "Si": 0.01, "Hf": 0.05, "Bi": 0.47, "Ca": 0.02}, "threshold_shift_V": -1.081, "largest_force_left_eV_per_angstrom": 0.106, "dopants": {"Bi": {"effective_coordination_number": 3.39, "oxygen_bond_angstrom": 2.161, "share_of_its_oxygens_on_Si": 0.57, "share_of_its_oxygens_on_Hf": 0.43}, "Ca": {"effective_coordination_number": 4.75, "oxygen_bond_angstrom": 2.364, "share_of_its_oxygens_on_Si": 0.44, "share_of_its_oxygens_on_Hf": 0.56}}, "Si_O_Si_bridges": 42, "oxygens_on_one_Si": 12, "O_O_bonds": 0}, "structure_from_the_learned_potentials": {"cell_angstrom": [10.5, 10.5, 29.0], "elements": "O O Si O O Si O Si Si O O O Si O O O O O O O O O O Si O O O O O Si Si O Si Si O O O O Si O O O O Si Si O Si Si Si O O Si Si O Si O O O Si O O O Si O Si O O Si O O O Si O O Hf O O O Hf O Hf O O O O O O Hf O O Hf O O O O O Hf O Hf O Hf O Hf O Hf Hf O Hf Hf Hf O Hf O O Hf O O Hf O Hf O Hf O O O O O O O O Hf Hf O Hf O O O O Hf O Hf O O O Bi Bi O Ca Bi O O Bi Ca O Ca O Ca O O O O O", "tags": "101110010000011110111100011001100101111000100010100000101101001000011010121221211211122112111121122211222212222121212122112212211112111222211212111111111111111111", "positions_angstrom": [[6.688, 7.579, 11.305], [4.267, 9.809, 8.72], [0.971, 0.116, 11.424], [10.369, 3.811, 10.59], [8.369, 8.11, 13.236], [1.011, 0.326, 6.673], [6.202, 9.382, 6.8], [5.533, 0.457, 13.236], [4.406, 6.244, 7.141], [1.91, 1.123, 5.571], [3.037, 5.492, 7.532], [6.726, 3.792, 5.112], [10.164, 8.204, 6.56], [0.977, 6.243, 10.037], [6.527, 1.246, 14.245], [3.863, 7.145, 16.374], [8.446, 2.51, 11.742], [7.624, 4.59, 7.53], [2.066, 9.945, 10.439], [6.283, 6.66, 13.732], [9.034, 10.493, 13.741], [3.522, 1.477, 9.715], [8.337, 10.475, 7.79], [10.288, 6.881, 9.101], [7.386, 8.302, 8.839], [2.05, 3.972, 9.303], [8.313, 9.549, 11.113], [5.408, 3.419, 7.394], [9.9, 5.67, 8.095], [6.727, 7.961, 12.919], [3.531, 5.595, 16.018], [10.489, 1.35, 7.378], [3.357, 1.663, 6.098], [1.248, 4.683, 10.511], [8.288, 2.269, 6.458], [10.482, 1.123, 10.612], [2.067, 4.688, 11.945], [1.633, 0.981, 12.6], [7.881, 8.161, 10.353], [9.252, 4.658, 5.608], [2.946, 2.609, 7.379], [0.332, 9.541, 5.947], [2.88, 5.433, 14.505], [2.288, 4.052, 7.707], [7.985, 3.82, 6.14], [8.599, 2.178, 9.094], [9.466, 2.428, 10.54], [4.647, 9.438, 7.179], [2.884, 0.084, 9.198], [0.233, 6.815, 5.925], [1.908, 10.267, 7.897], [6.268, 4.406, 8.383], [8.918, 1.454, 7.696], [4.84, 5.424, 5.776], [2.537, 1.325, 13.901], [10.433, 8.205, 8.174], [7.47, 4.142, 14.238], [6.189, 3.709, 9.829], [7.622, 9.087, 7.453], [9.135, 7.148, 10.231], [4.16, 0.255, 6.326], [5.475, 5.844, 8.35], [9.129, 9.431, 12.559], [4.175, 7.852, 6.932], [10.364, 5.351, 6.563], [8.543, 8.26, 6.4], [1.026, 4.237, 6.706], [3.04, 4.37, 13.245], [4.576, 4.178, 12.845], [4.233, 2.712, 5.182], [5.7, 1.065, 11.758], [5.255, 3.833, 5.797], [5.198, 6.016, 18.396], [6.576, 0.753, 23.828], [6.916, 2.526, 19.797], [6.579, 4.252, 23.838], [1.325, 0.751, 23.828], [7.996, 0.735, 20.015], [2.62, 9.493, 23.459], [0.241, 9.465, 18.315], [6.774, 6.003, 19.712], [9.346, 2.501, 22.069], [5.459, 0.738, 20.132], [9.547, 0.55, 16.416], [0.182, 9.342, 12.089], [9.018, 7.753, 23.88], [6.624, 5.999, 21.876], [4.188, 4.182, 18.492], [5.443, 4.24, 20.24], [6.621, 9.503, 21.871], [1.441, 5.946, 19.786], [0.236, 0.751, 20.199], [8.232, 2.46, 18.176], [2.701, 7.562, 19.511], [6.625, 2.509, 21.874], [0.299, 2.462, 18.245], [9.428, 4.23, 18.33], [1.373, 5.997, 21.876], [2.623, 2.497, 23.462], [6.577, 7.754, 23.829], [6.815, 9.5, 19.755], [0.193, 4.21, 20.179], [7.872, 9.499, 23.454], [4.093, 9.495, 22.069], [10.459, 0.751, 22.354], [7.873, 2.499, 23.458], [2.574, 5.059, 17.257], [7.873, 6.0, 23.461], [2.622, 5.995, 23.464], [10.458, 7.75, 22.355], [3.766, 7.747, 23.886], [4.216, 0.738, 18.366], [3.771, 4.245, 23.888], [7.954, 4.313, 19.879], [5.207, 7.747, 22.358], [0.126, 6.044, 18.304], [4.095, 5.997, 22.075], [9.428, 0.79, 18.528], [1.324, 7.747, 23.831], [10.462, 4.25, 22.359], [2.974, 2.459, 18.144], [1.646, 9.471, 19.734], [9.017, 0.747, 23.88], [9.344, 9.501, 22.063], [5.438, 7.824, 20.184], [3.765, 0.742, 23.882], [1.375, 2.507, 21.875], [2.923, 9.589, 17.971], [2.723, 4.337, 19.89], [2.744, 0.701, 19.944], [4.265, 7.878, 18.253], [5.212, 4.249, 22.362], [4.706, 4.428, 16.256], [1.636, 2.457, 19.768], [5.54, 2.62, 18.309], [4.098, 2.5, 22.075], [1.371, 9.498, 21.872], [9.021, 4.248, 23.882], [5.207, 0.747, 22.356], [0.227, 7.748, 20.231], [9.405, 7.715, 18.454], [1.328, 4.25, 23.837], [8.183, 9.534, 18.15], [9.345, 6.0, 22.072], [6.028, 2.58, 16.026], [8.154, 9.633, 15.822], [4.696, 1.077, 16.436], [1.406, 3.094, 16.327], [6.551, 4.808, 12.513], [3.98, 0.628, 13.682], [5.946, 9.343, 13.253], [5.661, 1.556, 9.779], [1.097, 9.64, 16.257], [8.084, 6.012, 17.955], [8.638, 2.205, 13.883], [2.54, 2.98, 13.974], [8.386, 5.804, 15.605], [1.794, 0.952, 15.263], [7.969, 7.715, 19.906], [5.501, 9.474, 18.172], [9.741, 4.184, 16.353], [9.472, 7.997, 16.285]]}, "structure_after_r2SCAN": {"cell_angstrom": [10.5, 10.5, 29.0], "elements": "O O Si O O Si O Si Si O O O Si O O O O O O O O O O Si O O O O O Si Si O Si Si O O O O Si O O O O Si Si O Si Si Si O O Si Si O Si O O O Si O O O Si O Si O O Si O O O Si O O Hf O O O Hf O Hf O O O O O O Hf O O Hf O O O O O Hf O Hf O Hf O Hf O Hf Hf O Hf Hf Hf O Hf O O Hf O O Hf O Hf O Hf O O O O O O O O Hf Hf O Hf O O O O Hf O Hf O O O Bi Bi O Ca Bi O O Bi Ca O Ca O Ca O O O O O", "tags": "101110010000011110111100011001100101111000100010100000101101001000011010121221211211122112111121122211222212222121212122112212211112111222211212111111111111111111", "positions_angstrom": [[6.638, 7.574, 11.223], [4.267, 9.809, 8.72], [0.933, 0.148, 11.371], [10.277, 3.836, 10.502], [8.297, 8.142, 13.114], [1.011, 0.326, 6.673], [6.202, 9.382, 6.8], [5.407, 0.475, 13.178], [4.406, 6.244, 7.141], [1.91, 1.123, 5.571], [3.037, 5.492, 7.532], [6.726, 3.792, 5.112], [10.164, 8.204, 6.56], [0.981, 6.244, 10.008], [6.375, 1.195, 14.257], [3.444, 7.351, 16.101], [8.466, 2.479, 11.785], [7.624, 4.59, 7.53], [2.049, 9.938, 10.428], [6.243, 6.7, 13.669], [8.876, 10.544, 13.634], [3.518, 1.476, 9.695], [8.337, 10.475, 7.79], [10.288, 6.881, 9.101], [7.386, 8.302, 8.839], [2.016, 3.949, 9.285], [8.273, 9.578, 11.018], [5.408, 3.419, 7.394], [9.9, 5.67, 8.095], [6.651, 7.987, 12.82], [3.132, 5.79, 15.825], [10.489, 1.35, 7.378], [3.357, 1.663, 6.098], [1.168, 4.666, 10.453], [8.288, 2.269, 6.458], [10.465, 1.127, 10.515], [1.929, 4.633, 11.883], [1.582, 1.083, 12.487], [7.876, 8.148, 10.334], [9.252, 4.658, 5.608], [2.946, 2.609, 7.379], [0.332, 9.541, 5.947], [2.524, 5.534, 14.314], [2.288, 4.052, 7.707], [7.985, 3.82, 6.14], [8.599, 2.178, 9.094], [9.434, 2.421, 10.544], [4.647, 9.438, 7.179], [2.878, 0.08, 9.198], [0.233, 6.815, 5.925], [1.908, 10.267, 7.897], [6.268, 4.406, 8.383], [8.918, 1.454, 7.696], [4.84, 5.424, 5.776], [2.428, 1.35, 13.845], [10.433, 8.205, 8.174], [7.247, 4.149, 14.111], [6.167, 3.688, 9.817], [7.622, 9.087, 7.453], [9.134, 7.141, 10.232], [4.16, 0.255, 6.326], [5.475, 5.844, 8.35], [9.056, 9.484, 12.475], [4.175, 7.852, 6.932], [10.364, 5.351, 6.563], [8.543, 8.26, 6.4], [1.026, 4.237, 6.706], [2.891, 4.405, 13.175], [4.44, 4.314, 12.809], [4.233, 2.712, 5.182], [5.614, 1.212, 11.761], [5.255, 3.833, 5.797], [4.749, 6.204, 18.136], [6.09, 0.927, 23.512], [6.469, 2.702, 19.501], [6.093, 4.426, 23.522], [0.838, 0.925, 23.513], [7.536, 0.919, 19.706], [2.134, 9.667, 23.144], [-0.213, 9.658, 18.007], [6.342, 6.171, 19.403], [8.86, 2.675, 21.753], [4.988, 0.913, 19.817], [9.056, 0.769, 16.124], [0.127, 9.401, 12.069], [8.531, 7.927, 23.565], [6.138, 6.173, 21.56], [3.748, 4.36, 18.248], [4.996, 4.404, 19.94], [6.134, 9.677, 21.555], [1.001, 6.118, 19.476], [-0.231, 0.923, 19.897], [7.767, 2.644, 17.846], [2.235, 7.74, 19.23], [6.139, 2.683, 21.558], [-0.144, 2.614, 17.948], [9.005, 4.39, 18.026], [0.886, 6.171, 21.56], [2.136, 2.671, 23.146], [6.09, 7.928, 23.514], [6.346, 9.684, 19.447], [-0.273, 4.38, 19.852], [7.386, 9.673, 23.139], [3.606, 9.669, 21.753], [9.972, 0.925, 22.039], [7.387, 2.673, 23.143], [2.142, 5.293, 17.047], [7.387, 6.174, 23.146], [2.135, 6.169, 23.148], [9.972, 7.924, 22.04], [3.28, 7.921, 23.571], [3.741, 0.901, 18.06], [3.284, 4.419, 23.572], [7.509, 4.482, 19.575], [4.721, 7.921, 22.043], [-0.314, 6.214, 17.993], [3.609, 6.171, 21.76], [8.976, 0.968, 18.229], [0.838, 7.921, 23.516], [9.975, 4.424, 22.043], [2.532, 2.657, 17.873], [1.179, 9.646, 19.432], [8.531, 0.921, 23.564], [8.858, 9.675, 21.747], [4.962, 8.034, 19.872], [3.279, 0.916, 23.566], [0.889, 2.681, 21.559], [2.47, 9.749, 17.688], [2.265, 4.509, 19.629], [2.277, 0.876, 19.634], [3.816, 8.073, 17.992], [4.726, 4.423, 22.047], [4.287, 4.62, 16.073], [1.176, 2.632, 19.479], [5.097, 2.793, 18.019], [3.611, 2.674, 21.759], [0.885, 9.672, 21.557], [8.534, 4.422, 23.566], [4.72, 0.921, 22.041], [-0.246, 7.924, 19.91], [8.968, 7.879, 18.167], [0.842, 4.424, 23.521], [7.736, 9.708, 17.856], [8.859, 6.174, 21.756], [5.622, 2.783, 15.819], [7.721, 9.764, 15.564], [4.211, 1.326, 16.141], [1.079, 3.229, 16.092], [6.418, 4.834, 12.392], [3.837, 0.582, 13.584], [5.848, 9.368, 13.092], [5.654, 1.54, 9.76], [0.617, 9.705, 15.941], [7.659, 6.159, 17.637], [8.525, 2.265, 14.022], [2.509, 3.002, 13.941], [8.132, 5.992, 15.312], [1.511, 1.012, 15.107], [7.495, 7.884, 19.59], [5.056, 9.666, 17.847], [9.426, 4.296, 16.056], [9.112, 8.157, 16.04]]}, "run_times": ["melt and quench of 2 cells with the learned potential PET-MAD, 64 runs (162 atoms): 3,067 to 6,773 s each on 4 vCPUs (AMD EPYC, Intel Xeon).", "r²SCAN relaxation, 128 runs (162 atoms): 112 to 903 s each on 16 vCPUs (AMD EPYC, Intel Xeon).", "HSE06 single point, 4 runs (162 atoms): 463 to 796 s each on 16 vCPUs (AMD EPYC)."]}